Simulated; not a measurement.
{"formula": "La7Pt2Ge2", "space_group": "Imm2", "property": "magnetic ground state among collinear orders", "method": {"name": "r²SCAN", "program": "dft", "known_error": "On metals with no moment on V to Ni or in an f shell in our tests, it told rightly whether a magnet has a net moment or is an antiferromagnet in 4 of 7, gave moments to 7 of 18 that have no magnetic order, and made weak magnets' moments several times too large. Its competing phases and elements may have used any of our builds. Put on one zero, their energies agreed within 0.13 meV per atom in nine of ten, but about one magnetic run in fifty ended in another state."}, "notes": ["The moments are spins alone, and a site's is that within a sphere whose radius is about 0.4 of its atom's shortest bond.", "A label such as La1 counts that element's sites, in the structure's order.", "The values with spin–orbit coupling rest on a further run, with no atom moved and the spins started along c. All the others leave it out.", "The polarisation is averaged over about 0.1 eV.", "r²SCAN can give a metal moments that are too large, or that the real one lacks, and can choose the wrong order."], "caution": "Some of these results are doubtful; see the notes after them.", "values": {"magnetic_order": "ferromagnetic", "kind_of_order_is_decided_in_this_method": true, "net_moment_μB_per_formula_unit": 3.04, "magnetisation_T": 0.11, "site_moments_μB": {"La1": 0.26, "La2": 0.09, "La3": 0.17, "La4": 0.13, "Pt2": 0.05}, "spin_polarisation_at_fermi_level_percent": 8, "with_spin_orbit": {"sizes_of_spin_moments_μB": {"La": {"from": 0.07, "to": 0.25}}, "net_spin_moment_μB_per_formula_unit": 2.76}, "without_it_on_the_same_k_points": {"sizes_of_spin_moments_μB": {"La": {"from": 0.08, "to": 0.26}}, "net_spin_moment_μB_per_formula_unit": 2.99}, "list_of_orders": [{"order": "parallel spins", "energy_meV_per_magnetic_atom": 0}, {"order": "spins opposed in half of the La3–La3 pairs at 5.85 Å and none of the La1–La4 pairs at 5.97 Å", "energy_meV_per_magnetic_atom": 3.9}, {"order": "another order (0.3 μB on only 1/10 of the La)", "energy_meV_per_magnetic_atom": 12.2}]}, "structure": {"cell": {"a": 4.406, "b": 14.789, "c": 10.03}, "sites": [["La", "2a", 0, 0, 0], ["La", "4d", 0, 0.1132, 0.4054], ["La", "4d", 0, 0.3193, 0.6327], ["La", "4d", 0, 0.371, 0.2352], ["Pt", "2a", 0, 0, 0.6682], ["Pt", "2b", 0, 0.5, 0.7393], ["Ge", "4d", 0, 0.2293, 0.9282]], "relaxed_in": "r²SCAN", "starting_structure": "a calculated one from the Alexandria database"}, "ground_state": {"method": "r²SCAN", "program": "dft", "energy_above_hull_meV_per_atom": 72}, "notes_on_the_results": {"notes": ["By their coarse meshes of k-points, the list's energies can be several meV off.", "This is the lowest state found from 11 collinear starts. The list's distances and energies, per magnetic atom, are from rougher runs with fewer k-points, on the structure relaxed from parallel spins. With the full k-points, and relaxed only where that promised a gain, the best other state lies 4.6 meV per magnetic atom higher. Most of the moment lies outside the spheres of the atoms that count as magnetic, so these energies aren't couplings between those atoms' spins. The list leaves out further states, from +13.6 up. The atoms that count as magnetic here are 3/7 of the La."]}}